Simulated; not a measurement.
{"formula": "ScZr2Cu", "space_group": "P4mm", "property": "orbital make-up of the electronic states", "method": {"name": "r²SCAN, with Löwdin's projections of the states", "program": "our DFT code", "known_error": "In our tests on 61 crystals, our DFT code and VASP agreed within 0.05 eV on a centre and 1 point on a share nine times in ten, but another choice of orbitals often changes a share by 10 to 60% of itself, and typically moves a centre by 0.1 eV, or by 0.3 for an early metal's d and 0.7 for a metal's p."}, "notes": ["Our DFT code projects the states on free atoms' orbitals, made orthogonal by Löwdin's method, and our own script averages over energy, so counts and shares are approximate.", "A shell's centre is the mean energy of the middle 80% of its filled states, over all its element's atoms, and its marks are the means around their 10% and 90% points. Its count includes its share of the bonds, so a formally empty shell has one too.", "Energies are from the Fermi level, and states are counted down to −12 eV, or −17 for Sc 3d and Zr 4d. A shell may have gaps between its marks, so its centre is a mean and needn't be a level. Weight in a distant band can pull a mark far out, and the centre too.", "Densities of states are of both spins, and are converged to about 5%, except beside narrow peaks and in dips. Those at the Fermi level are averaged over about 0.1 eV, so beside a steep edge they take in its tail.", "The rest of the states lies in shells that aren't named, such as most elements' outer s, or in no orbital, as between the atoms. Most metals' empty p shells aren't projected on, so their neighbours' counts and shares take in part of that weight.", "The d shell of Sc is wide enough to take in part of the neighbours' states, so its weight in the filled states and at the Fermi level can be too high."], "caution": "The crystal's structure or ground state is in some doubt; see the notes after the results.", "structure": {"cell": {"a": 3.198, "c": 7.978}, "sites": [["Sc", "1a", 0, 0, 0], ["Zr", "1a", 0, 0, 0.4267], ["Zr", "1b", 0.5, 0.5, 0.7028], ["Cu", "1b", 0.5, 0.5, 0.2084]], "relaxed_in": "r²SCAN", "starting_structure": "a calculated one from the Alexandria database"}, "values": {"filled_shells": {"Sc 3d": {"electrons_per_atom": 1.9, "centre_eV": -1.38, "lower_mark_eV": -3.6, "upper_mark_eV": -0.2}, "Zr 4d": {"electrons_per_atom": 3.2, "centre_eV": -1.41, "lower_mark_eV": -3.3, "upper_mark_eV": -0.3}, "Cu 3d": {"electrons_per_atom": 9.7, "centre_eV": -3.37, "lower_mark_eV": -3.8, "upper_mark_eV": -2.6}}, "states_at_the_fermi_level_per_eV_per_atom": 0.77, "mean_states_per_eV_per_atom_in_ranges_from_the_fermi_level": {"−1.5 to 0 eV": 0.99, "−0.3 to 0 eV": 0.94, "0 to 0.3 eV": 0.85, "0 to 1.5 eV": 1.04}, "shares_at_the_fermi_level_percent": {"Zr 4d": 49, "Sc 3d": 27, "Cu 3d": 3, "the rest": 21}, "states_at_the_fermi_level_per_eV_per_atom_of_its_element": {"Sc 3d": 0.84, "Zr 4d": 0.75, "Cu 3d": 0.089}}, "ground_state": {"method": "r²SCAN", "program": "our DFT code", "energy_above_hull_meV_per_atom": 49, "magnetic_order": "ferromagnetic", "kind_of_order_is_decided_in_this_method": false}, "notes_on_the_results": {"notes": ["Within 1.5 eV of the Fermi level the density of states, per eV and atom and averaged over about 0.1 eV, is highest (1.28) at −0.75 eV. Within 1.5 eV of the Fermi level it is lowest (0.72) at +0.05 eV.", "The remaining notes are on the crystal's structure and ground state.", "The magnetic order is undecided, since the lowest states are too close to rank with confidence. DFT often gives a metal weak moments that the real one lacks, so this one's may not be real."]}, "run_times": {"this_property": ["Our DFT code, r²SCAN single point with density of states (4 atoms, 605 k-points, 3,969-point k-mesh for the density of states, spin-polarised): 29 s on 16 vCPUs (Intel Xeon)."]}}